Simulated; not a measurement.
{"formula": "KYbW2O8", "space_group": "C2/c", "property": "a calculation that gave no result", "of": "relaxed structure and ground state", "method": {"name": "MS2", "program": "VASP 6.6.1", "in_general": "The crystal is relaxed with density functional theory in VASP, a plane-wave PAW code, using MS2, a meta-GGA functional, with spin. DFT starts from a learned potential's guess (PET-MAD or PET-OMat) where that lies near the starting structure, and from the starting structure too where the guess goes far. A few collinear magnetic orders are tried wherever a moment survives, and the relaxation keeps the starting symmetry unless such an order lowers it. All this is at 0 K, for perfectly ordered crystals, without zero-point energy, spin–orbit coupling, a Hubbard U or long-range dispersion forces. VASP gives the energies, forces and stresses, and our own optimiser moves the atoms and the cell, with the stress corrected for the finite cutoff. In our tests, runs on one structure settled in states up to 0.17 eV per atom apart, and volumes were up to 8% too small."}, "notes": ["Its times may leave out other runs that it had begun."], "structure": {"relaxed_in": null, "starting_structure": "a calculated one from the Materials Project", "before_relaxation": {"space_group": "C2/c", "cell": {"a": 11.215, "b": 10.847, "c": 7.488, "beta": 131.01}, "sites": [["K", "4e", 0, 0.2136, 0.25], ["Yb", "4e", 0, 0.7749, 0.25], ["W", "8f", 0.1947, 0.4967, 0.7015], ["O", "8f", 0.01, 0.3902, 0.961], ["O", "8f", 0.1493, 0.1068, 0.7021], ["O", "8f", 0.1848, 0.4412, 0.4371], ["O", "8f", 0.1944, 0.1422, 0.1247]]}}, "notes_on_the_results": {"notes": ["It was stopped before it finished."]}, "run_times": {"this_calculation": ["The learned potential PET-MAD, first guess at the structure, which DFT may not use (24 atoms): 14 s on 4 vCPUs (AMD EPYC).", "VASP, MS2 single point, 5 runs (24 atoms, light settings): from 14 min (3×3×3 k-mesh) to 5.4 h (16 k-points, spin-polarised) on 4 vCPUs, summing to 12 h.", "VASP, MS2 single point, 6 runs (spin-polarised): from 1.8 h (24 atoms, 4×4×4 k-mesh) to 5.9 h (48 atoms, 16 k-points, light settings) on 16 vCPUs, summing to 19 h.", "The learned potential PET-OMat, finite-difference Hessian to precondition DFT's relaxation, 4 runs (24 atoms): 9 to 17 s each on 4 vCPUs, summing to 47 s.", "VASP, MS2 relaxation, 4 runs (24 atoms, spin-polarised): from 90 min (16 k-points, 10 steps) to 4.9 h (16 k-points, 17 steps) on 16 vCPUs, summing to 14 h.", "VASP, MS2 single point, unfinished, 2 runs (spin-polarised): 6.0 h (24 atoms, 4×4×4 k-mesh) and 6.0 h (48 atoms, 24 k-points, light settings) on 16 vCPUs (AMD EPYC).", "Together these used 761 vCPU-hours."]}}